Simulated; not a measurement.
{"formula": "Sr3Ca2Au", "space_group": "Immm", "property": "plasma frequency and Fermi velocity", "method": {"name": "r²SCAN", "program": "The DFT code and BoltzTraP2 26.3.1", "known_error": "In our tests on 28 metals, its plasma frequencies missed the measured ones by 13% in the median and were mostly too high, most of all in the magnets Fe and FeSn, at 1.7 and 2.6 times the measured."}, "notes": ["BoltzTraP2 interpolated the bands from 142 irreducible k-points. The sums over the Fermi surface are at 300 K, without spin–orbit coupling. The plasma frequency is Drude's, unscreened. All electrons are taken to have one mean free path λ, which isn't calculated. Correlations that make electrons heavier are left out."], "structure": {"cell": {"a": 4.242, "b": 6.061, "c": 21.162}, "sites": [["Sr", "2a", 0, 0, 0], ["Sr", "4i", 0, 0, 0.3931], ["Ca", "4i", 0, 0, 0.2049], ["Au", "2d", 0.5, 0, 0.5]], "relaxed_in": "r²SCAN", "starting_structure": "a calculated one from the Alexandria database"}, "values": {"plasma_frequency_eV": 3.0, "rms_fermi_velocity_1e5_m_per_s": 4.41, "resistivity_times_mean_free_path_1e-16_ohm_m2": 25.9, "lowest_plasma_frequency_eV": 2.75, "highest_plasma_frequency_eV": 3.38, "resistivity_times_mean_free_path_along_best_axis_1e-16_ohm_m2": 20.6, "resistivity_times_mean_free_path_along_worst_axis_1e-16_ohm_m2": 30.5}, "ground_state": {"method": "r²SCAN", "program": "dft", "energy_above_hull_meV_per_atom": 69, "magnetic_order": "none"}, "notes_on_the_results": {"notes": ["The plasma frequency is 3.38 eV along b, 2.82 along c and 2.75 along a, with a root mean square of 3.00. On their own k-mesh, these sums have 0.80 states per eV and atom at the Fermi level.", "The resistivity times λ is 20.6 × 10⁻¹⁶ Ω m² along b, 29.1 along a and 30.5 along c, with a harmonic mean of 25.9."]}, "run_times": {"this_property": ["r²SCAN single point with band energies (6 atoms, 160 k-points, bands at 65 k-points): 25 s on 4 vCPUs (Intel Xeon).", "r²SCAN single point with band energies, 2 runs (6 atoms, 160 k-points): 13 s (bands at 142 k-points) and 18 s (bands at 320 k-points) on 16 vCPUs.", "BoltzTraP2, band interpolation and Boltzmann transport, 2 runs (6 atoms, 7 bands): 3 s (65 irreducible k-points) and 3 s (142 irreducible k-points) on 4 vCPUs (Intel Xeon).", "Together these used 10 vCPU-minutes."]}}